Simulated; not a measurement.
{"formula": "MgSnAsP", "space_group": "I2_12_12_1", "property": "point defect", "of": {"defect": "Eu on Mg's site"}, "method": {"name": "HSE06 supercell at one k-point, with the atoms held where r²SCAN+rVV10 left them after a search in PBEsol, and corrected for its size", "program": "VASP 6.6.1, with our DFT code for the band gap and the permittivities, and pydefect 0.10.1 for the correction", "known_error": "Levels of a 4f shell weren't checked against measurement, but in r²SCAN Eu's lay 1.1 and 2.9 eV nearer the valence band, in two crystals, than an empirical model of spectra puts them."}, "notes": ["Charges from +3 to −1 were calculated, in a supercell of 48 atoms whose images lie 11.1 Å apart. There, at one mean-value k-point, away from Γ, VASP relaxed 16 defect structures with PBEsol, and then, with r²SCAN+rVV10, the best at each charge that the defect held. A relaxation stops, often at its first step in the second functional, once it is predicted to gain under 4 meV more in the first or 8 meV in the second, and that gain is counted. One that runs out of steps may have up to 50 meV left. The size correction (after Kumagai and Oba) uses a static permittivity of 10.9 to 11.8 by axis.", "Each charge's spin was set by Hund's rule.", "The remaining notes are on the crystal's structure and ground state.", "The gap in r²SCAN+rVV10 is typically 20 to 30% too narrow, by our tests."], "caution": "Some of these results are doubtful; see the notes after them.", "structure": {"cell": {"a": 5.934, "b": 6.011, "c": 11.674}, "sites": [["Mg", "4c", 0, 0.25, 0.1169], ["Sn", "4c", 0, 0.25, 0.6235], ["As", "4a", 0.7562, 0, 0.25], ["P", "4b", 0.25, 0.9916, 0]], "relaxed_in": "r²SCAN+rVV10", "starting_structure": "a calculated one from the Open Quantum Materials Database"}, "values": {"stable_charges": null, "transition_levels": null}, "ground_state": {"method": "r²SCAN+rVV10", "program": "our DFT code", "energy_above_hull_meV_per_atom": 3, "magnetic_order": "none"}, "notes_on_the_results": {"notes": ["VASP then ran HSE06 on three of the defect's structures and on the perfect cell, with the atoms held. Those are the states that were stable in r²SCAN or might become so, and the hybrid hasn't tested any other charge. The valence-band top is the perfect cell's highest level, moved by r²SCAN's step from its k-point to the true top, and the gap of 1.7 eV is HSE06's by our DFT code. These values leave out spin–orbit coupling, which narrows the ground state's gap by 0.04 eV.", "Its levels in HSE06 aren't settled, since not every run finished soundly.", "Counting from the valence-band top, the study from r²SCAN+rVV10's energies, in the same gap, has (+1/0) at 0.52 eV.", "These further numbers aren't settled. By HSE06's own states, at +1 and 0, (+1/0) lies 0.24 eV above the valence-band top."]}, "run_times": {"this_property": ["Our DFT code, r²SCAN single point, 2 runs (8 atoms): 4 s (48 k-points) and 14 s (200 k-points) on 4 vCPUs.", "Our DFT code, r²SCAN single point with band energies, 3 runs (8 atoms): from 5 s (5×5×5 k-mesh, bands at 4 k-points) to 22 s (48 k-points, bands at 76 k-points) on 4 vCPUs, summing to 41 s.", "Our DFT code, HSE06 single point with band energies (8 atoms, 75 k-points, bands at 3 k-points): 69 s on 16 vCPUs (AMD EPYC).", "Our DFT code, r²SCAN DFPT Γ-point phonons, permittivity and Born charges with their ground state (8 atoms, 135 k-points, 540-point k-mesh for the density and further k-points of its own for the field's response): 82 s on 16 vCPUs (AMD EPYC).", "pydefect, finite-size charge corrections, 19 runs: 2 to 4 s each on 4 vCPUs, summing to 47 s.", "Its runs, timed or not, include those on the perfect crystal, and the semilocal search for the defect's structures."]}}